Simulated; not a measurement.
{"reaction": "MgCpPh → MgCp + Ph", "what": "Loss of Ph from (cyclopentadienyl)(phenyl)magnesium as a radical, in the gas", "ligands": {"Cp": "cyclopentadienyl", "Ph": "phenyl"}, "about": "Each species is calculated as one uncharged molecule in vacuum, in its lowest form found, whatever its form in a real solid, liquid or vapour. Molecules are chosen to fill series, and some have never been made.", "series": ["Loss of X from MgCpX as a radical, in the gas", "Loss of Ph from MgPhZ as a radical, in the gas"], "method": {"program": "The DFT code, in Gaussian basis sets, with all electrons and scalar relativity (X2C).", "structures": "Shapes, conformers and spins were searched with the learned potential OrbMol-v2. The lowest few of each spin were then relaxed in PBE0-D3(BJ), which also gave the harmonic vibrations. That used x2c-TZVPPall on C and H, and the energies' basis on other atoms.", "energies": "Single points on those structures, each with a search for lower electronic states, in x2c-TZVPPall (quadruple zeta from K on) with added diffuse functions, and with no counterpoise correction. Open shells are unrestricted, and so is a singlet where that lowers it. Each species has the spin that is lowest in ωB97M-V, which is the main method. ωB97M(2) is a double hybrid.", "CCSD(T)": "On restricted Hartree–Fock orbitals, in x2c-TZVPPall, plus MP2's change on going to x2c-QZVPPall with added diffuse functions. Hf to Hg instead have cc-pwCVTZ-PP and cc-pwCVQZ-PP, with core potentials. The valence is correlated, with any shells just under it, and the rest is frozen. It isn't extrapolated to a complete basis.", "thermal_terms": "An ideal gas at 1 bar, of rigid rotors with PBE0-D3(BJ)'s unscaled harmonic vibrations. The entropy of modes under about 100 cm⁻¹ is damped by Grimme's formula. Only one conformer counts, so entropies and free energies of floppy molecules are rough. All the methods share these terms, and the spin–orbit shift.", "charges_and_bond_orders": "Intrinsic charges and spin populations come from the DFT code's own form of intrinsic atomic orbitals, and bond orders are Wiberg–Mayer indices in similar orbitals.", "spin_orbit_coupling": "Only degenerate radicals' first-order lowering is counted, from their PBE0 orbitals, or for a free atom from the DFT code's built-in PBE atom."}, "check_against_measurements": "This reaction counts as unchecked, as the check had too few cases like it. On 36 measured main-group bond enthalpies (nearly all to H, halogens or alkyls, and none of them to Ga or In), ωB97M-V is off by a mean of 10 kJ/mol (3.1%), and passes the marks that were set beforehand.", "check_of_the_search": "Of 139 random reactions that were searched again, with 2.5 times the effort and other random starts, 0 of 263 species and 2 of 32 saddles came out over 4 kJ/mol lower. The largest fall in a barrier was 41 kJ/mol (13%). The reaction enthalpies moved by a mean of 0.1 kJ/mol (0.04%). That leaves out 1 whose repeat hadn't ended.", "products_less_reactants": {"enthalpy_at_298_K_kJ_per_mol": {"ωB97M-V": 320.4, "PBE0-D3(BJ)": 292.3, "r²SCAN-D4": 277.9, "ωB97M(2)": 306.5, "CCSD(T)": 311.1}, "agreement": "The 5 values agree on its sign. They span 42 kJ/mol, or 13% of ωB97M-V's.", "its_parts_kJ_per_mol": {"ωB97M-V electronic energy": 327.8, "spin–orbit shift": 0.0, "PBE0-D3(BJ) zero-point energy": -6.3, "heating to 298 K": -1.1}, "PBE0-D3(BJ)_entropy_at_298_K_J_per_mol_K": 145, "ωB97M-V_Gibbs_energy_at_1_bar_kJ_per_mol": {"298 K": 277, "500 K": 245, "700 K": 213}, "D3(BJ)_dispersion's_part_of_PBE0's_value_kJ_per_mol": 9.8}, "the_broken_bond_in_PBE0-D3(BJ)": {"ligand": "Ph", "distances_Å": {"Mg–C": 2.076}, "bond_order": 0.54, "relaxed_force_constant_N_per_m": 172, "ligand's_intrinsic_charge_e": -0.66, "ligand's_Bader_charge_e": -0.79, "electronic_energy_to_part_the_unrelaxed_fragments_kJ_per_mol": 320, "their_relaxation_afterwards_kJ_per_mol": {"the rest": -1, "the ligand": -20}}, "ceilings_on_the_rate": {"method": "A rough ceiling, as no path was searched: the equilibrium constant, times the rate at which the two products would rejoin if every collision of hard spheres 5 Å across did so, and at most kT/h. A barrier to rejoining, a change of spin or the need to line up makes the real rate lower, perhaps by powers of ten. It's the forward rate alone, in the high-pressure limit, so a small molecule at a reactor's pressure can be far slower, and a surface far faster. The rates aren't checked against measurements, and an error of 10 kJ/mol changes one 8-fold at 300 °C. The methods share their entropies, whose error can be tenfold too, and isn't in the spread.", "200 °C": {"log10_of_the_rate_per_s": {"ωB97M-V": -17.8, "PBE0-D3(BJ)": -14.7, "r²SCAN-D4": -13.1, "ωB97M(2)": -16.2, "CCSD(T)": -16.7}, "spread_across_methods_in_powers_of_ten": 4.7, "in_ωB97M-V": {"set_by": "the products' parting", "ΔH_kJ_per_mol": 318, "log10_of_the_prefactor_of_exp(−ΔH/RT)_per_s": 17.4}}, "300 °C": {"log10_of_the_rate_per_s": {"ωB97M-V": -11.6, "PBE0-D3(BJ)": -9.0, "r²SCAN-D4": -7.7, "ωB97M(2)": -10.3, "CCSD(T)": -10.7}, "spread_across_methods_in_powers_of_ten": 3.9, "in_ωB97M-V": {"set_by": "the products' parting", "ΔH_kJ_per_mol": 317, "log10_of_the_prefactor_of_exp(−ΔH/RT)_per_s": 17.3}}, "400 °C": {"log10_of_the_rate_per_s": {"ωB97M-V": -7.2, "PBE0-D3(BJ)": -5.0, "r²SCAN-D4": -3.9, "ωB97M(2)": -6.1, "CCSD(T)": -6.5}, "spread_across_methods_in_powers_of_ten": 3.3, "in_ωB97M-V": {"set_by": "the products' parting", "ΔH_kJ_per_mol": 315, "log10_of_the_prefactor_of_exp(−ΔH/RT)_per_s": 17.3}}}, "species": [{"species": "MgCpPh", "name": "(cyclopentadienyl)(phenyl)magnesium", "formula": "C11H10Mg", "spin": "singlet", "starts_relaxed": {"by the learned potential": 32, "by DFT, until clearly higher": 1}, "in_PBE0-D3(BJ)": {"bonds_to_the_centre": [{"ligand": "Cp", "count": 1, "binds": "by 5 of its 5 possible donor atoms", "distances_Å": {"Mg–C": [2.315, 2.315, 2.315, 2.317, 2.317]}, "sum_of_those_bonds'_orders": 0.28, "ligand's_intrinsic_charge_e": -0.91}, {"ligand": "Ph", "count": 1, "distances_Å": {"Mg–C": 2.076}, "bond_order": 0.54, "relaxed_force_constant_N_per_m": 172, "ligand's_intrinsic_charge_e": -0.66}], "angles_degrees": {"C–Mg–Cp": [180]}, "centre's_charge_e": {"intrinsic": 1.57, "Bader": 1.63}, "dipole_moment_D": 1.25, "highest_filled_level_eV": -6.8, "orbital_gap_eV": 6.31, "zero_point_energy_kJ_per_mol": 456.3, "entropy_at_298_K_J_per_mol_K": 438, "strongest_harmonic_infrared_bands_[cm⁻¹,km/mol]": [[479, 88], [721, 58], [804, 298], [1033, 47], [3185, 39]], "atoms_Å": "Mg 0.000 0.000 0.000; C 0.098 1.773 1.488; C -0.916 0.892 1.932; C -0.308 -0.340 2.269; C 1.083 -0.221 2.034; C 1.334 1.085 1.551; H -0.042 2.799 1.180; H -1.966 1.127 2.019; H -0.813 -1.210 2.662; H 1.825 -0.985 2.213; H 2.301 1.492 1.297; C -0.739 -1.957 -2.231; C -0.920 -2.412 -3.531; C -0.633 -1.580 -4.602; C -0.166 -0.296 -4.361; C 0.010 0.144 -3.056; C -0.269 -0.667 -1.947; H -0.976 -2.642 -1.420; H -1.286 -3.417 -3.708; H -0.773 -1.929 -5.618; H 0.061 0.362 -5.192; H 0.378 1.157 -2.912"}}, {"species": "MgCp", "name": "(cyclopentadienyl)magnesium", "formula": "C5H5Mg", "spin": "doublet", "⟨S²⟩_in_ωB97M-V": 0.75, "starts_relaxed": {"by the learned potential": 24, "by DFT, until clearly higher": 1}, "in_PBE0-D3(BJ)": {"bonds_to_the_centre": [{"ligand": "Cp", "count": 1, "binds": "by 5 of its 5 possible donor atoms", "distances_Å": {"Mg–C": [2.349, 2.349, 2.351, 2.352, 2.353]}, "sum_of_those_bonds'_orders": 0.27, "ligand's_intrinsic_charge_e": -0.94}], "centre's_charge_e": {"intrinsic": 0.94, "Bader": 0.89}, "centre's_intrinsic_spin_population": 0.94, "dipole_moment_D": 0.46, "highest_filled_level_eV": -4.89, "orbital_gap_eV": 2.96, "zero_point_energy_kJ_per_mol": 219.4, "entropy_at_298_K_J_per_mol_K": 295, "strongest_harmonic_infrared_bands_[cm⁻¹,km/mol]": [[383, 48], [802, 247], [1033, 30], [1156, 8], [1470, 5]], "atoms_Å": "Mg 0.000 0.000 0.000; C -0.815 2.184 -0.316; C 0.221 2.251 0.643; C 1.426 1.867 0.013; C 1.135 1.562 -1.337; C -0.250 1.758 -1.540; H -1.852 2.436 -0.150; H 0.114 2.563 1.672; H 2.402 1.834 0.474; H 1.850 1.255 -2.087; H -0.779 1.628 -2.472"}}, {"species": "Ph", "name": "phenyl radical", "formula": "C6H5", "smiles": "[c]1ccccc1", "spin": "doublet", "⟨S²⟩_in_ωB97M-V": 0.759}], "run_times": ["search over shapes, conformers and spins, with the learned potential OrbMol-v2, 3 runs (11 to 22 atoms): 17 to 144 s each on 4 vCPUs (AMD EPYC).", "PBE0-D3(BJ) relaxations and vibrations, in the DFT code (22 atoms): 165 s on 8 vCPUs (AMD EPYC).", "single points in four functionals, with PBE0's charges and bond orders, in the DFT code (22 atoms): 149 s on 8 vCPUs (AMD EPYC).", "PBE0-D3(BJ) relaxations and vibrations, in the DFT code, 2 runs (11 atoms): 28 to 46 s each on 4 vCPUs (AMD EPYC).", "single points in four functionals, with PBE0's charges and bond orders, in the DFT code, 2 runs (11 atoms): 41 to 67 s each on 4 vCPUs (AMD EPYC).", "CCSD(T) in a triple-zeta basis, and MP2 in a quadruple-zeta one, in the DFT code (22 atoms): 28 s on one H200.", "CCSD(T) in a triple-zeta basis, and MP2 in a quadruple-zeta one, in the DFT code, 2 runs (11 atoms): 76 to 84 s each on 16 vCPUs (AMD EPYC).", "PBE0-D3(BJ) single points of the two unrelaxed fragments, in the DFT code (11 atoms): 6 s on 8 vCPUs (AMD EPYC)."]}